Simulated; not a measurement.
{"material": "amorphous La₀.₉Hf₀.₁O₀.₉₄N₀.₄ on 4H-SiC", "family": "amorphous insulators on GaN and silicon carbide", "design": {"channel": "4H-SiC", "host": "La", "guest": "Hf", "share": 0.1, "nitrogen": 0.3}, "what": "one periodic stack of partly crystallised La₀.₉Hf₀.₁O₀.₉₄N₀.₄ and 4H-SiC(0001), with two interfaces", "formula": "Hf4La35C120H24N19O44Si120", "method": "Quenched from the melt with the learned potential PET-MAD, and partly relaxed in r²SCAN with the channel's inner planes held. The barriers use this stack's line-up, HSE06 edges for the channel, and dielectric-dependent PBE0 edges for the vibrating glass. The channel is two mirrored halves, whose backs are capped with hydrogen and face each other across a gap.", "check_against_measurements": {"summary": "Barriers for holes were compared with 18 photoemission values from three groups, mostly of simple oxides on GaN. A change of insulator within one group's values was 0.63 eV off, against 1.03 eV for predicting no change, but among the metal oxides alone it was hardly better than predicting no change. Barriers for electrons failed the same check (1.6 eV off, no better than no change), and oxynitrides, the interface's own dipole and the other properties are unchecked.", "properties": {"barrier for holes": {"bar": "missed, with an error in a change of 0.63 eV, where 0.5 was allowed and predicting no change gives 1.03", "least_change_taken_as_resolved": "0.65 eV"}}, "failed": {"barrier for electrons": "an error in a change of 1.63 eV, against a bar of 0.50 and 1.60 for predicting no change"}}, "known_limit": "Against 12 measured cases on GaN and SiC, ten of this method's conduction edges were within about 0.8 eV, as often high as low. MgO's was about 3 eV too low, and that of an oxide of Al and Ti 1.5 eV too high. So a change in the barrier for electrons between insulators was no better than predicting none.", "caveats": ["By our own rule, a cell is partly crystallised if its cations' strongest Bragg peak is over half a perfect crystal's. Glassy ones have 0.15 to 0.4 of it, and some lie between.", "The hybrid's gaps of these glasses can miss those of real films by about 2 eV either way. Silica's is 9.9 eV against a measured 8.9 (Afanas'ev and Stesmans, 2000), and MgO's barriers on GaN are 2.3 eV for holes and 0.1 for electrons, against a measured 1.2 and 2.8 (Supardan and colleagues, 2019)."], "quench_ps": 13.8, "partly_crystallised": true, "strongest_bragg_peak_of_the_cations": 0.59, "barriers_ev": {"electrons": 0.304, "holes": -0.359}, "r2scan_gap_at_one_k_point_ev": 0.529, "largest_force_left_ev_angstrom": 0.187, "structure_from_learned_potential": {"lattice_angstrom": [[9.228, 5.328, 0.0], [-9.228, 5.328, 0.0], [0.0, 0.0, 48.61]], "sites_fractional": [["Si", 0.9998, 0.5052, 0.565], ["Si", 0.1623, 0.8319, 0.5615], ["Si", 0.0121, 0.0026, 0.5658], ["Si", 0.1699, 0.3397, 0.5659], ["Si", 0.3307, 0.6776, 0.5634], ["Si", 0.3412, 0.1732, 0.5646], ["Si", 0.4995, 0.5063, 0.5646], ["Si", 0.6658, 0.8324, 0.5643], ["Si", 0.5011, 0.9999, 0.554], ["Si", 0.6739, 0.3338, 0.5658], ["Si", 0.8342, 0.6693, 0.5685], ["Si", 0.8347, 0.1608, 0.5658], ["C", 0.1642, 0.6675, 0.5495], ["C", 0.3329, 0.0015, 0.5509], ["C", 0.1736, 0.1731, 0.5515], ["C", 0.3329, 0.5075, 0.5516], ["C", 0.5014, 0.8335, 0.5491], ["C", 0.5056, 0.3384, 0.5518], ["C", 0.6682, 0.6684, 0.5516], ["C", 0.8379, 0.9986, 0.5521], ["C", 0.6703, 0.1659, 0.5506], ["C", 0.8344, 0.5033, 0.5518], ["C", 0.9983, 0.8333, 0.5508], ["C", 0.9985, 0.3336, 0.5527], ["Si", 0.1652, 0.666, 0.5114], ["Si", 0.3319, 0.0002, 0.5111], ["Si", 0.1678, 0.1683, 0.5127], ["Si", 0.3329, 0.5009, 0.5126], ["Si", 0.5006, 0.8322, 0.5106], ["Si", 0.5013, 0.3352, 0.5128], ["Si", 0.6679, 0.6668, 0.5128], ["Si", 0.8349, 0.9997, 0.5129], ["Si", 0.6687, 0.1677, 0.5113], ["Si", 0.8332, 0.5013, 0.513], ["Si", 0.9987, 0.8324, 0.5123], ["Si", 0.9996, 0.333, 0.5131], ["C", 0.1667, 0.5, 0.4991], ["C", 0.3333, 0.8333, 0.4991], ["C", 0.1667, 1.0, 0.4991], ["C", 0.3333, 0.3333, 0.4991], ["C", 0.5, 0.6667, 0.4991], ["C", 0.5, 0.1667, 0.4991], ["C", 0.6667, 0.5, 0.4991], ["C", 0.8333, 0.8333, 0.4991], ["C", 0.6667, 1.0, 0.4991], ["C", 0.8333, 0.3333, 0.4991], ["C", 0.0, 0.6667, 0.4991], ["C", 0.0, 0.1667, 0.4991], ["Si", 0.1667, 0.5, 0.4602], ["Si", 0.3333, 0.8333, 0.4602], ["Si", 0.1667, 1.0, 0.4602], ["Si", 0.3333, 0.3333, 0.4602], ["Si", 0.5, 0.6667, 0.4602], ["Si", 0.5, 0.1667, 0.4602], ["Si", 0.6667, 0.5, 0.4602], ["Si", 0.8333, 0.8333, 0.4602], ["Si", 0.6667, 1.0, 0.4602], ["Si", 0.8333, 0.3333, 0.4602], ["Si", 0.0, 0.6667, 0.4602], ["Si", 0.0, 0.1667, 0.4602], ["C", 0.1667, 0.6667, 0.4472], ["C", 0.3333, 0.0, 0.4472], ["C", 0.1667, 0.1667, 0.4472], ["C", 0.3333, 0.5, 0.4472], ["C", 0.5, 0.8333, 0.4472], ["C", 0.5, 0.3333, 0.4472], ["C", 0.6667, 0.6667, 0.4472], ["C", 0.8333, 0.0, 0.4472], ["C", 0.6667, 0.1667, 0.4472], ["C", 0.8333, 0.5, 0.4472], ["C", 0.0, 0.8333, 0.4472], ["C", 0.0, 0.3333, 0.4472], ["Si", 0.1667, 0.6667, 0.4084], ["Si", 0.3333, 0.0, 0.4084], ["Si", 0.1667, 0.1667, 0.4084], ["Si", 0.3333, 0.5, 0.4084], ["Si", 0.5, 0.8333, 0.4084], ["Si", 0.5, 0.3333, 0.4084], ["Si", 0.6667, 0.6667, 0.4084], ["Si", 0.8333, 0.0, 0.4084], ["Si", 0.6667, 0.1667, 0.4084], ["Si", 0.8333, 0.5, 0.4084], ["Si", 0.0, 0.8333, 0.4084], ["Si", 0.0, 0.3333, 0.4084], ["C", 1.0, 0.5, 0.3955], ["C", 0.1667, 0.8333, 0.3955], ["C", 0.0, 0.0, 0.3955], ["C", 0.1667, 0.3333, 0.3955], ["C", 0.3333, 0.6667, 0.3955], ["C", 0.3333, 0.1667, 0.3955], ["C", 0.5, 0.5, 0.3955], ["C", 0.6667, 0.8333, 0.3955], ["C", 0.5, 1.0, 0.3955], ["C", 0.6667, 0.3333, 0.3955], ["C", 0.8333, 0.6667, 0.3955], ["C", 0.8333, 0.1667, 0.3955], ["Si", 1.0, 0.5, 0.3566], ["Si", 0.1667, 0.8333, 0.3566], ["Si", 0.0, 0.0, 0.3566], ["Si", 0.1667, 0.3333, 0.3566], ["Si", 0.3333, 0.6667, 0.3566], ["Si", 0.3333, 0.1667, 0.3566], ["Si", 0.5, 0.5, 0.3566], ["Si", 0.6667, 0.8333, 0.3566], ["Si", 0.5, 1.0, 0.3566], ["Si", 0.6667, 0.3333, 0.3566], ["Si", 0.8333, 0.6667, 0.3566], ["Si", 0.8333, 0.1667, 0.3566], ["C", 0.1667, 0.6667, 0.3436], ["C", 0.3333, 0.0, 0.3436], ["C", 0.1667, 0.1667, 0.3436], ["C", 0.3333, 0.5, 0.3436], ["C", 0.5, 0.8333, 0.3436], ["C", 0.5, 0.3333, 0.3436], ["C", 0.6667, 0.6667, 0.3436], ["C", 0.8333, 0.0, 0.3436], ["C", 0.6667, 0.1667, 0.3436], ["C", 0.8333, 0.5, 0.3436], ["C", 0.0, 0.8333, 0.3436], ["C", 0.0, 0.3333, 0.3436], ["H", 0.1667, 0.6667, 0.3216], ["H", 0.3333, 0.0, 0.3216], ["H", 0.1667, 0.1667, 0.3216], ["H", 0.3333, 0.5, 0.3216], ["H", 0.5, 0.8333, 0.3216], ["H", 0.5, 0.3333, 0.3216], ["H", 0.6667, 0.6667, 0.3216], ["H", 0.8333, 0.0, 0.3216], ["H", 0.6667, 0.1667, 0.3216], ["H", 0.8333, 0.5, 0.3216], ["H", 0.0, 0.8333, 0.3216], ["H", 0.0, 0.3333, 0.3216], ["Si", 0.9976, 0.5009, 0.9986], ["Si", 0.1631, 0.8322, 0.0049], ["Si", 0.0058, 0.0069, 0.0002], ["Si", 0.1672, 0.3383, 0.9987], ["Si", 0.3295, 0.6712, 0.9995], ["Si", 0.3326, 0.1621, 0.0001], ["Si", 0.5011, 0.4989, 0.9962], ["Si", 0.6624, 0.8331, 0.9979], ["Si", 0.4962, 0.998, 0.9996], ["Si", 0.6655, 0.3327, 0.0071], ["Si", 0.832, 0.6729, 0.9981], ["Si", 0.8357, 0.1678, 0.9969], ["C", 0.1621, 0.6639, 0.0138], ["C", 0.3328, 0.999, 0.0142], ["C", 0.1711, 0.1727, 0.013], ["C", 0.3356, 0.5042, 0.0113], ["C", 0.4987, 0.8345, 0.0127], ["C", 0.4978, 0.3322, 0.0126], ["C", 0.6644, 0.6669, 0.0115], ["C", 0.8326, 0.9998, 0.0117], ["C", 0.6659, 0.165, 0.0123], ["C", 0.8318, 0.5033, 0.012], ["C", 0.9967, 0.8347, 0.0135], ["C", 0.9991, 0.3353, 0.0121], ["Si", 0.1662, 0.6657, 0.0523], ["Si", 0.333, 0.9995, 0.0526], ["Si", 0.1673, 0.1681, 0.0516], ["Si", 0.3342, 0.5012, 0.0508], ["Si", 0.5, 0.8331, 0.0515], ["Si", 0.4989, 0.3336, 0.0522], ["Si", 0.6659, 0.6671, 0.0508], ["Si", 0.8332, 1.0, 0.0509], ["Si", 0.6668, 0.1655, 0.052], ["Si", 0.8337, 0.5013, 0.0521], ["Si", 0.999, 0.8336, 0.0522], ["Si", 0.0002, 0.3335, 0.051], ["C", 0.1667, 0.5, 0.0646], ["C", 0.3333, 0.8333, 0.0646], ["C", 0.1667, 1.0, 0.0646], ["C", 0.3333, 0.3333, 0.0646], ["C", 0.5, 0.6667, 0.0646], ["C", 0.5, 0.1667, 0.0646], ["C", 0.6667, 0.5, 0.0646], ["C", 0.8333, 0.8333, 0.0646], ["C", 0.6667, 1.0, 0.0646], ["C", 0.8333, 0.3333, 0.0646], ["C", 0.0, 0.6667, 0.0646], ["C", 0.0, 0.1667, 0.0646], ["Si", 0.1667, 0.5, 0.1036], ["Si", 0.3333, 0.8333, 0.1036], ["Si", 0.1667, 1.0, 0.1036], ["Si", 0.3333, 0.3333, 0.1036], ["Si", 0.5, 0.6667, 0.1036], ["Si", 0.5, 0.1667, 0.1036], ["Si", 0.6667, 0.5, 0.1036], ["Si", 0.8333, 0.8333, 0.1036], ["Si", 0.6667, 1.0, 0.1036], ["Si", 0.8333, 0.3333, 0.1036], ["Si", 0.0, 0.6667, 0.1036], ["Si", 0.0, 0.1667, 0.1036], ["C", 0.1667, 0.6667, 0.1166], ["C", 0.3333, 0.0, 0.1166], ["C", 0.1667, 0.1667, 0.1166], ["C", 0.3333, 0.5, 0.1166], ["C", 0.5, 0.8333, 0.1166], ["C", 0.5, 0.3333, 0.1166], ["C", 0.6667, 0.6667, 0.1166], ["C", 0.8333, 0.0, 0.1166], ["C", 0.6667, 0.1667, 0.1166], ["C", 0.8333, 0.5, 0.1166], ["C", 0.0, 0.8333, 0.1166], ["C", 0.0, 0.3333, 0.1166], ["Si", 0.1667, 0.6667, 0.1554], ["Si", 0.3333, 0.0, 0.1554], ["Si", 0.1667, 0.1667, 0.1554], ["Si", 0.3333, 0.5, 0.1554], ["Si", 0.5, 0.8333, 0.1554], ["Si", 0.5, 0.3333, 0.1554], ["Si", 0.6667, 0.6667, 0.1554], ["Si", 0.8333, 0.0, 0.1554], ["Si", 0.6667, 0.1667, 0.1554], ["Si", 0.8333, 0.5, 0.1554], ["Si", 0.0, 0.8333, 0.1554], ["Si", 0.0, 0.3333, 0.1554], ["C", 1.0, 0.5, 0.1682], ["C", 0.1667, 0.8333, 0.1682], ["C", 0.0, 0.0, 0.1682], ["C", 0.1667, 0.3333, 0.1682], ["C", 0.3333, 0.6667, 0.1682], ["C", 0.3333, 0.1667, 0.1682], ["C", 0.5, 0.5, 0.1682], ["C", 0.6667, 0.8333, 0.1682], ["C", 0.5, 1.0, 0.1682], ["C", 0.6667, 0.3333, 0.1682], ["C", 0.8333, 0.6667, 0.1682], ["C", 0.8333, 0.1667, 0.1682], ["Si", 1.0, 0.5, 0.2072], ["Si", 0.1667, 0.8333, 0.2072], ["Si", 0.0, 0.0, 0.2072], ["Si", 0.1667, 0.3333, 0.2072], ["Si", 0.3333, 0.6667, 0.2072], ["Si", 0.3333, 0.1667, 0.2072], ["Si", 0.5, 0.5, 0.2072], ["Si", 0.6667, 0.8333, 0.2072], ["Si", 0.5, 1.0, 0.2072], ["Si", 0.6667, 0.3333, 0.2072], ["Si", 0.8333, 0.6667, 0.2072], ["Si", 0.8333, 0.1667, 0.2072], ["C", 0.1667, 0.6667, 0.2202], ["C", 0.3333, 0.0, 0.2202], ["C", 0.1667, 0.1667, 0.2202], ["C", 0.3333, 0.5, 0.2202], ["C", 0.5, 0.8333, 0.2202], ["C", 0.5, 0.3333, 0.2202], ["C", 0.6667, 0.6667, 0.2202], ["C", 0.8333, 0.0, 0.2202], ["C", 0.6667, 0.1667, 0.2202], ["C", 0.8333, 0.5, 0.2202], ["C", 0.0, 0.8333, 0.2202], ["C", 0.0, 0.3333, 0.2202], ["H", 0.1667, 0.6667, 0.2422], ["H", 0.3333, 0.0, 0.2422], ["H", 0.1667, 0.1667, 0.2422], ["H", 0.3333, 0.5, 0.2422], ["H", 0.5, 0.8333, 0.2422], ["H", 0.5, 0.3333, 0.2422], ["H", 0.6667, 0.6667, 0.2422], ["H", 0.8333, 0.0, 0.2422], ["H", 0.6667, 0.1667, 0.2422], ["H", 0.8333, 0.5, 0.2422], ["H", 0.0, 0.8333, 0.2422], ["H", 0.0, 0.3333, 0.2422], ["La", 0.861, 0.9015, 0.9353], ["N", 0.5046, 0.4816, 0.9616], ["N", 0.7034, 0.2463, 0.789], ["N", 0.9346, 0.9903, 0.7156], ["La", 0.8305, 0.7098, 0.7026], ["O", 0.0555, 0.3919, 0.8346], ["La", 0.2567, 0.2334, 0.9347], ["La", 0.4136, 0.653, 0.6299], ["O", 0.3422, 0.5364, 0.7769], ["N", 0.6603, 0.4022, 0.7275], ["La", 0.3592, 0.8097, 0.8755], ["O", 0.3638, 0.2602, 0.783], ["N", 0.6945, 0.1297, 0.7143], ["La", 0.9028, 0.135, 0.8592], ["La", 0.5093, 0.4779, 0.8056], ["O", 0.1103, 0.0964, 0.8548], ["O", 0.5788, 0.8434, 0.7743], ["La", 0.2719, 0.0677, 0.8182], ["O", 0.4185, 0.0047, 0.8464], ["O", 0.9994, 0.8909, 0.7806], ["N", 0.3484, 0.9562, 0.7833], ["La", 0.8099, 0.9248, 0.7583], ["O", 0.9924, 0.5135, 0.9656], ["O", 0.4358, 0.3019, 0.8405], ["La", 0.9816, 0.355, 0.9326], ["N", 0.3375, 0.4947, 0.7192], ["N", 0.837, 0.6762, 0.6034], ["O", 0.2703, 0.9314, 0.6574], ["La", 0.4768, 0.9591, 0.6853], ["O", 0.6823, 0.5359, 0.6711], ["La", 0.631, 0.4518, 0.6247], ["O", 0.1626, 0.7407, 0.9022], ["O", 0.5884, 0.1898, 0.6568], ["O", 0.1088, 0.7952, 0.8364], ["N", 0.6834, 0.3087, 0.5996], ["Hf", 0.201, 0.194, 0.6202], ["O", 0.4583, 0.368, 0.9013], ["O", 0.9975, 0.6271, 0.7172], ["N", 0.0412, 0.0042, 0.6001], ["La", 0.9891, 0.3433, 0.6282], ["La", 0.2438, 0.884, 0.9426], ["La", 0.46, 0.3937, 0.6968], ["La", 0.1735, 0.8271, 0.7521], ["O", 0.0329, 0.0157, 0.9675], ["La", 0.8286, 0.3997, 0.8252], ["O", 0.7256, 0.9304, 0.84], ["O", 0.4826, 0.9932, 0.9665], ["O", 0.9502, 0.3202, 0.6767], ["Hf", 0.4503, 0.6774, 0.7448], ["N", 0.561, 0.8822, 0.6507], ["N", 0.4034, 0.5857, 0.8409], ["N", 0.3102, 0.1623, 0.7208], ["La", 0.565, 0.0638, 0.6179], ["O", 0.7232, 0.2054, 0.8527], ["O", 0.1261, 0.9869, 0.9181], ["O", 0.3565, 0.1704, 0.5981], ["O", 0.3322, 0.7262, 0.5954], ["La", 0.7475, 0.3505, 0.6872], ["O", 0.7243, 0.3022, 0.9151], ["La", 0.1553, 0.046, 0.6808], ["O", 0.2121, 0.4162, 0.9088], ["La", 0.6987, 0.5012, 0.9305], ["La", 0.5003, 0.1793, 0.752], ["O", 0.8196, 0.1399, 0.5994], ["O", 0.3385, 0.1426, 0.9672], ["O", 0.6487, 0.8276, 0.9641], ["La", 0.2793, 0.3647, 0.866], ["La", 0.8385, 0.9013, 0.6284], ["O", 0.1687, 0.3461, 0.9651], ["La", 0.5358, 0.215, 0.8778], ["N", 0.1769, 0.3469, 0.6012], ["Hf", 0.9572, 0.7309, 0.8073], ["La", 0.4184, 0.6079, 0.9358], ["La", 0.0367, 0.8442, 0.8798], ["La", 0.6507, 0.7172, 0.8627], ["O", 0.034, 0.1309, 0.6485], ["N", 0.831, 0.1674, 0.9626], ["O", 0.1798, 0.5877, 0.6513], ["La", 0.5781, 0.0076, 0.8096], ["O", 0.0169, 0.5268, 0.5981], ["O", 0.533, 0.7899, 0.9005], ["O", 0.8407, 0.6864, 0.9648], ["O", 0.3147, 0.6874, 0.9663], ["O", 0.9597, 0.8167, 0.6616], ["Hf", 0.8932, 0.1602, 0.7058], ["La", 0.2106, 0.2878, 0.7493], ["O", 0.6507, 0.7188, 0.7333], ["O", 0.6388, 0.8294, 0.5971], ["La", 0.1537, 0.537, 0.6992], ["O", 0.4914, 0.5145, 0.598], ["N", 0.7586, 0.608, 0.8246], ["La", 0.0887, 0.7515, 0.6284], ["N", 0.8017, 0.7157, 0.9003], ["O", 0.8747, 0.0982, 0.9056], ["O", 0.3332, 0.2786, 0.6547], ["La", 0.8659, 0.4098, 0.7527], ["O", 0.4284, 0.006, 0.9067], ["La", 0.6459, 0.0472, 0.9301], ["N", 0.0145, 0.6045, 0.7863], ["O", 0.3427, 0.7676, 0.726], ["N", 0.0124, 0.3159, 0.7335], ["La", 0.222, 0.5935, 0.8108]]}, "structure_after_r2scan": {"lattice_angstrom": [[9.228, 5.328, 0.0], [-9.228, 5.328, 0.0], [0.0, 0.0, 48.61]], "sites_fractional": [["Si", 0.9979, 0.5005, 0.5641], ["Si", 0.1622, 0.8309, 0.5561], ["Si", 0.0063, 0.9987, 0.5661], ["Si", 0.1652, 0.3341, 0.5671], ["Si", 0.3334, 0.6768, 0.5642], ["Si", 0.3356, 0.1727, 0.5653], ["Si", 0.5014, 0.5023, 0.5654], ["Si", 0.669, 0.8302, 0.5633], ["Si", 0.5031, 0.0012, 0.5543], ["Si", 0.6748, 0.33, 0.5662], ["Si", 0.8335, 0.6628, 0.5681], ["Si", 0.8305, 0.1549, 0.5645], ["C", 0.1659, 0.6662, 0.5498], ["C", 0.3329, 0.0015, 0.5515], ["C", 0.1693, 0.1694, 0.5517], ["C", 0.3323, 0.5044, 0.553], ["C", 0.5017, 0.8334, 0.5495], ["C", 0.5039, 0.3341, 0.5524], ["C", 0.6678, 0.6642, 0.5514], ["C", 0.8372, 0.9957, 0.5509], ["C", 0.6701, 0.1652, 0.5497], ["C", 0.8336, 0.4995, 0.5514], ["C", 0.9973, 0.8311, 0.5507], ["C", 0.9973, 0.3304, 0.5525], ["Si", 0.1654, 0.6652, 0.511], ["Si", 0.3327, 0.0011, 0.5105], ["Si", 0.1671, 0.1684, 0.513], ["Si", 0.3328, 0.5004, 0.5133], ["Si", 0.5011, 0.8325, 0.5108], ["Si", 0.501, 0.3348, 0.5132], ["Si", 0.6675, 0.6655, 0.5129], ["Si", 0.8353, 0.9995, 0.5125], ["Si", 0.6687, 0.1673, 0.511], ["Si", 0.8322, 0.4999, 0.513], ["Si", 0.9977, 0.8319, 0.5118], ["Si", 0.9991, 0.3318, 0.5131], ["C", 0.1667, 0.5, 0.4991], ["C", 0.3333, 0.8333, 0.4991], ["C", 0.1667, 1.0, 0.4991], ["C", 0.3333, 0.3333, 0.4991], ["C", 0.5, 0.6667, 0.4991], ["C", 0.5, 0.1667, 0.4991], ["C", 0.6667, 0.5, 0.4991], ["C", 0.8333, 0.8333, 0.4991], ["C", 0.6667, 1.0, 0.4991], ["C", 0.8333, 0.3333, 0.4991], ["C", 0.0, 0.6667, 0.4991], ["C", 0.0, 0.1667, 0.4991], ["Si", 0.1667, 0.5, 0.4602], ["Si", 0.3333, 0.8333, 0.4602], ["Si", 0.1667, 1.0, 0.4602], ["Si", 0.3333, 0.3333, 0.4602], ["Si", 0.5, 0.6667, 0.4602], ["Si", 0.5, 0.1667, 0.4602], ["Si", 0.6667, 0.5, 0.4602], ["Si", 0.8333, 0.8333, 0.4602], ["Si", 0.6667, 1.0, 0.4602], ["Si", 0.8333, 0.3333, 0.4602], ["Si", 0.0, 0.6667, 0.4602], ["Si", 0.0, 0.1667, 0.4602], ["C", 0.1667, 0.6667, 0.4472], ["C", 0.3333, 0.0, 0.4472], ["C", 0.1667, 0.1667, 0.4472], ["C", 0.3333, 0.5, 0.4472], ["C", 0.5, 0.8333, 0.4472], ["C", 0.5, 0.3333, 0.4472], ["C", 0.6667, 0.6667, 0.4472], ["C", 0.8333, 0.0, 0.4472], ["C", 0.6667, 0.1667, 0.4472], ["C", 0.8333, 0.5, 0.4472], ["C", 0.0, 0.8333, 0.4472], ["C", 0.0, 0.3333, 0.4472], ["Si", 0.1667, 0.6667, 0.4084], ["Si", 0.3333, 0.0, 0.4084], ["Si", 0.1667, 0.1667, 0.4084], ["Si", 0.3333, 0.5, 0.4084], ["Si", 0.5, 0.8333, 0.4084], ["Si", 0.5, 0.3333, 0.4084], ["Si", 0.6667, 0.6667, 0.4084], ["Si", 0.8333, 0.0, 0.4084], ["Si", 0.6667, 0.1667, 0.4084], ["Si", 0.8333, 0.5, 0.4084], ["Si", 0.0, 0.8333, 0.4084], ["Si", 0.0, 0.3333, 0.4084], ["C", 1.0, 0.5, 0.3955], ["C", 0.1667, 0.8333, 0.3955], ["C", 0.0, 0.0, 0.3955], ["C", 0.1667, 0.3333, 0.3955], ["C", 0.3333, 0.6667, 0.3955], ["C", 0.3333, 0.1667, 0.3955], ["C", 0.5, 0.5, 0.3955], ["C", 0.6667, 0.8333, 0.3955], ["C", 0.5, 1.0, 0.3955], ["C", 0.6667, 0.3333, 0.3955], ["C", 0.8333, 0.6667, 0.3955], ["C", 0.8333, 0.1667, 0.3955], ["Si", 1.0, 0.5, 0.3566], ["Si", 0.1667, 0.8333, 0.3566], ["Si", 0.0, 0.0, 0.3566], ["Si", 0.1667, 0.3333, 0.3566], ["Si", 0.3333, 0.6667, 0.3566], ["Si", 0.3333, 0.1667, 0.3566], ["Si", 0.5, 0.5, 0.3566], ["Si", 0.6667, 0.8333, 0.3566], ["Si", 0.5, 1.0, 0.3566], ["Si", 0.6667, 0.3333, 0.3566], ["Si", 0.8333, 0.6667, 0.3566], ["Si", 0.8333, 0.1667, 0.3566], ["C", 0.1667, 0.6667, 0.3436], ["C", 0.3333, 0.0, 0.3436], ["C", 0.1667, 0.1667, 0.3436], ["C", 0.3333, 0.5, 0.3436], ["C", 0.5, 0.8333, 0.3436], ["C", 0.5, 0.3333, 0.3436], ["C", 0.6667, 0.6667, 0.3436], ["C", 0.8333, 0.0, 0.3436], ["C", 0.6667, 0.1667, 0.3436], ["C", 0.8333, 0.5, 0.3436], ["C", 0.0, 0.8333, 0.3436], ["C", 0.0, 0.3333, 0.3436], ["H", 0.1667, 0.6667, 0.3216], ["H", 0.3333, 0.0, 0.3216], ["H", 0.1667, 0.1667, 0.3216], ["H", 0.3333, 0.5, 0.3216], ["H", 0.5, 0.8333, 0.3216], ["H", 0.5, 0.3333, 0.3216], ["H", 0.6667, 0.6667, 0.3216], ["H", 0.8333, 0.0, 0.3216], ["H", 0.6667, 0.1667, 0.3216], ["H", 0.8333, 0.5, 0.3216], ["H", 0.0, 0.8333, 0.3216], ["H", 0.0, 0.3333, 0.3216], ["Si", 0.9983, 0.5001, 0.9981], ["Si", 0.1631, 0.8326, 0.0091], ["Si", 0.0014, 0.0064, 0.9993], ["Si", 0.1663, 0.3361, 0.9984], ["Si", 0.3338, 0.6698, 0.9994], ["Si", 0.3302, 0.1622, 0.9996], ["Si", 0.5026, 0.4991, 0.9967], ["Si", 0.6654, 0.8346, 0.9985], ["Si", 0.4962, 0.9958, 0.0001], ["Si", 0.6643, 0.3303, 0.0068], ["Si", 0.8292, 0.6665, 0.9981], ["Si", 0.8333, 0.1704, 0.9975], ["C", 0.1642, 0.6654, 0.0131], ["C", 0.3319, 0.9988, 0.0141], ["C", 0.1682, 0.17, 0.0127], ["C", 0.3347, 0.5019, 0.0115], ["C", 0.4996, 0.8332, 0.0131], ["C", 0.4969, 0.3307, 0.0127], ["C", 0.6659, 0.6672, 0.0119], ["C", 0.8328, 0.0019, 0.012], ["C", 0.6634, 0.1633, 0.0132], ["C", 0.8321, 0.5006, 0.0121], ["C", 0.9962, 0.8336, 0.0126], ["C", 0.0001, 0.3361, 0.0122], ["Si", 0.1666, 0.6651, 0.0525], ["Si", 0.3337, 0.0002, 0.0529], ["Si", 0.1666, 0.168, 0.0512], ["Si", 0.3344, 0.5008, 0.0506], ["Si", 0.5005, 0.8328, 0.0514], ["Si", 0.4987, 0.3333, 0.052], ["Si", 0.6659, 0.6667, 0.0507], ["Si", 0.8335, 0.0009, 0.0508], ["Si", 0.6664, 0.1651, 0.0522], ["Si", 0.833, 0.4999, 0.0519], ["Si", 0.9979, 0.8336, 0.0523], ["Si", 0.0002, 0.3334, 0.0509], ["C", 0.1667, 0.5, 0.0646], ["C", 0.3333, 0.8333, 0.0646], ["C", 0.1667, 1.0, 0.0646], ["C", 0.3333, 0.3333, 0.0646], ["C", 0.5, 0.6667, 0.0646], ["C", 0.5, 0.1667, 0.0646], ["C", 0.6667, 0.5, 0.0646], ["C", 0.8333, 0.8333, 0.0646], ["C", 0.6667, 1.0, 0.0646], ["C", 0.8333, 0.3333, 0.0646], ["C", 0.0, 0.6667, 0.0646], ["C", 0.0, 0.1667, 0.0646], ["Si", 0.1667, 0.5, 0.1036], ["Si", 0.3333, 0.8333, 0.1036], ["Si", 0.1667, 1.0, 0.1036], ["Si", 0.3333, 0.3333, 0.1036], ["Si", 0.5, 0.6667, 0.1036], ["Si", 0.5, 0.1667, 0.1036], ["Si", 0.6667, 0.5, 0.1036], ["Si", 0.8333, 0.8333, 0.1036], ["Si", 0.6667, 1.0, 0.1036], ["Si", 0.8333, 0.3333, 0.1036], ["Si", 0.0, 0.6667, 0.1036], ["Si", 0.0, 0.1667, 0.1036], ["C", 0.1667, 0.6667, 0.1166], ["C", 0.3333, 0.0, 0.1166], ["C", 0.1667, 0.1667, 0.1166], ["C", 0.3333, 0.5, 0.1166], ["C", 0.5, 0.8333, 0.1166], ["C", 0.5, 0.3333, 0.1166], ["C", 0.6667, 0.6667, 0.1166], ["C", 0.8333, 0.0, 0.1166], ["C", 0.6667, 0.1667, 0.1166], ["C", 0.8333, 0.5, 0.1166], ["C", 0.0, 0.8333, 0.1166], ["C", 0.0, 0.3333, 0.1166], ["Si", 0.1667, 0.6667, 0.1554], ["Si", 0.3333, 0.0, 0.1554], ["Si", 0.1667, 0.1667, 0.1554], ["Si", 0.3333, 0.5, 0.1554], ["Si", 0.5, 0.8333, 0.1554], ["Si", 0.5, 0.3333, 0.1554], ["Si", 0.6667, 0.6667, 0.1554], ["Si", 0.8333, 0.0, 0.1554], ["Si", 0.6667, 0.1667, 0.1554], ["Si", 0.8333, 0.5, 0.1554], ["Si", 0.0, 0.8333, 0.1554], ["Si", 0.0, 0.3333, 0.1554], ["C", 1.0, 0.5, 0.1682], ["C", 0.1667, 0.8333, 0.1682], ["C", 0.0, 0.0, 0.1682], ["C", 0.1667, 0.3333, 0.1682], ["C", 0.3333, 0.6667, 0.1682], ["C", 0.3333, 0.1667, 0.1682], ["C", 0.5, 0.5, 0.1682], ["C", 0.6667, 0.8333, 0.1682], ["C", 0.5, 1.0, 0.1682], ["C", 0.6667, 0.3333, 0.1682], ["C", 0.8333, 0.6667, 0.1682], ["C", 0.8333, 0.1667, 0.1682], ["Si", 1.0, 0.5, 0.2072], ["Si", 0.1667, 0.8333, 0.2072], ["Si", 0.0, 0.0, 0.2072], ["Si", 0.1667, 0.3333, 0.2072], ["Si", 0.3333, 0.6667, 0.2072], ["Si", 0.3333, 0.1667, 0.2072], ["Si", 0.5, 0.5, 0.2072], ["Si", 0.6667, 0.8333, 0.2072], ["Si", 0.5, 1.0, 0.2072], ["Si", 0.6667, 0.3333, 0.2072], ["Si", 0.8333, 0.6667, 0.2072], ["Si", 0.8333, 0.1667, 0.2072], ["C", 0.1667, 0.6667, 0.2202], ["C", 0.3333, 0.0, 0.2202], ["C", 0.1667, 0.1667, 0.2202], ["C", 0.3333, 0.5, 0.2202], ["C", 0.5, 0.8333, 0.2202], ["C", 0.5, 0.3333, 0.2202], ["C", 0.6667, 0.6667, 0.2202], ["C", 0.8333, 0.0, 0.2202], ["C", 0.6667, 0.1667, 0.2202], ["C", 0.8333, 0.5, 0.2202], ["C", 0.0, 0.8333, 0.2202], ["C", 0.0, 0.3333, 0.2202], ["H", 0.1667, 0.6667, 0.2422], ["H", 0.3333, 0.0, 0.2422], ["H", 0.1667, 0.1667, 0.2422], ["H", 0.3333, 0.5, 0.2422], ["H", 0.5, 0.8333, 0.2422], ["H", 0.5, 0.3333, 0.2422], ["H", 0.6667, 0.6667, 0.2422], ["H", 0.8333, 0.0, 0.2422], ["H", 0.6667, 0.1667, 0.2422], ["H", 0.8333, 0.5, 0.2422], ["H", 0.0, 0.8333, 0.2422], ["H", 0.0, 0.3333, 0.2422], ["La", 0.8428, 0.8526, 0.9336], ["N", 0.5096, 0.4827, 0.9624], ["N", 0.6843, 0.1803, 0.7883], ["N", 0.923, 0.9354, 0.7117], ["La", 0.8183, 0.6569, 0.7018], ["O", 0.0374, 0.3332, 0.8354], ["La", 0.2113, 0.1838, 0.9337], ["La", 0.3689, 0.5838, 0.6294], ["O", 0.3165, 0.4889, 0.778], ["N", 0.6366, 0.3425, 0.7299], ["La", 0.3728, 0.7716, 0.8762], ["O", 0.3373, 0.2031, 0.7831], ["N", 0.6881, 0.0564, 0.7085], ["La", 0.8768, 0.0798, 0.8612], ["La", 0.48, 0.4221, 0.8044], ["O", 0.081, 0.0379, 0.8569], ["O", 0.5592, 0.7897, 0.7735], ["La", 0.2422, 0.0124, 0.819], ["O", 0.3883, 0.9556, 0.8475], ["O", 0.9553, 0.8235, 0.7767], ["N", 0.3195, 0.8979, 0.7846], ["La", 0.784, 0.8832, 0.7523], ["O", 0.0036, 0.5201, 0.9652], ["O", 0.404, 0.2576, 0.8412], ["La", 0.9728, 0.3481, 0.932], ["N", 0.3098, 0.4426, 0.7206], ["N", 0.8475, 0.6737, 0.6025], ["O", 0.2603, 0.8867, 0.6597], ["La", 0.459, 0.8929, 0.6855], ["O", 0.667, 0.4753, 0.6697], ["La", 0.5599, 0.3572, 0.627], ["O", 0.1686, 0.6989, 0.9033], ["O", 0.5671, 0.1231, 0.6535], ["O", 0.067, 0.7486, 0.8338], ["N", 0.6886, 0.298, 0.5995], ["Hf", 0.1656, 0.17, 0.6227], ["O", 0.4421, 0.3327, 0.9029], ["O", 0.9779, 0.5725, 0.7182], ["N", 0.0244, 0.9918, 0.6005], ["La", 0.9432, 0.3237, 0.6254], ["La", 0.2435, 0.8481, 0.9414], ["La", 0.4545, 0.3661, 0.7003], ["La", 0.1444, 0.7653, 0.7528], ["O", 0.0135, 0.0094, 0.9664], ["La", 0.8037, 0.3374, 0.824], ["O", 0.6949, 0.8727, 0.843], ["O", 0.4777, 0.988, 0.9672], ["O", 0.9182, 0.2883, 0.6731], ["Hf", 0.4246, 0.6264, 0.7451], ["N", 0.5345, 0.8118, 0.6493], ["N", 0.3736, 0.5562, 0.845], ["N", 0.2983, 0.1309, 0.7204], ["La", 0.5533, 0.9809, 0.6173], ["O", 0.6978, 0.1531, 0.8537], ["O", 0.1072, 0.9367, 0.9195], ["O", 0.3363, 0.1687, 0.599], ["O", 0.336, 0.7239, 0.5966], ["La", 0.706, 0.2755, 0.6877], ["O", 0.7147, 0.2772, 0.9136], ["La", 0.1466, 0.0051, 0.6818], ["O", 0.1895, 0.3771, 0.9085], ["La", 0.6765, 0.4615, 0.9304], ["La", 0.4644, 0.1222, 0.7533], ["O", 0.8093, 0.1224, 0.5975], ["O", 0.3299, 0.1382, 0.9669], ["O", 0.659, 0.8358, 0.965], ["La", 0.2473, 0.3243, 0.8651], ["La", 0.818, 0.8401, 0.6292], ["O", 0.1661, 0.3386, 0.9648], ["La", 0.5123, 0.174, 0.8777], ["N", 0.1601, 0.3319, 0.6026], ["Hf", 0.9167, 0.6707, 0.8048], ["La", 0.3931, 0.565, 0.9351], ["La", 0.0314, 0.7962, 0.8795], ["La", 0.6339, 0.6551, 0.8618], ["O", 0.0068, 0.0954, 0.6539], ["N", 0.8212, 0.1826, 0.9637], ["O", 0.1538, 0.5482, 0.6503], ["La", 0.5507, 0.9459, 0.8092], ["O", 0.0219, 0.5227, 0.5969], ["O", 0.5404, 0.7577, 0.9039], ["O", 0.8374, 0.6709, 0.9649], ["O", 0.3211, 0.6809, 0.9662], ["O", 0.9503, 0.7686, 0.6621], ["Hf", 0.8893, 0.1064, 0.697], ["La", 0.1801, 0.2344, 0.7484], ["O", 0.6188, 0.6639, 0.7293], ["O", 0.6469, 0.8272, 0.596], ["La", 0.127, 0.4834, 0.6988], ["O", 0.4955, 0.5017, 0.599], ["N", 0.7226, 0.5395, 0.8227], ["La", 0.0832, 0.7185, 0.6308], ["N", 0.7929, 0.6684, 0.8989], ["O", 0.8765, 0.0741, 0.9088], ["O", 0.3207, 0.2561, 0.6542], ["La", 0.8439, 0.346, 0.7514], ["O", 0.4239, 0.9719, 0.9081], ["La", 0.6448, 0.0265, 0.9322], ["N", 0.9853, 0.5456, 0.786], ["O", 0.3185, 0.7164, 0.7264], ["N", 0.9909, 0.2567, 0.7274], ["La", 0.1961, 0.5476, 0.8119]]}, "definitions": "The barrier for holes is the channel's valence edge less the insulator's, and that for electrons is the insulator's conduction edge less the channel's. By our own rule, the glass's valence edge passes over one filled level for every 20 anions, which in oxides usually puts it 0.2 to 0.7 eV under the highest, and with nitrogen can put it further. Its conduction edge passes over up to as many empty levels that are spread over fewer than ten atoms.", "run_times": ["r²SCAN and HSE06 on the channel's crystal (8 atoms): 8 s on 16 vCPUs (Intel Xeon).", "melt, quench and vibrations of the glass with PET-MAD, 6 runs (94 atoms): 1,644 to 1,760 s each on 4 vCPUs (AMD EPYC).", "r²SCAN relaxation of the glass in the DFT code, 6 runs (94 atoms): 402 to 1,306 s each on 16 vCPUs (AMD EPYC, Intel Xeon).", "levels of the glass in the DFT code, once with HSE06 and twice with dielectric-dependent PBE0, 6 runs (94 atoms): 404 to 981 s each on 16 vCPUs (AMD EPYC, Intel Xeon).", "melt and quench of the insulator on the channel with PET-MAD, 10 runs (270 atoms): 1,060 to 19,045 s each on 16 vCPUs (AMD EPYC).", "r²SCAN relaxation of the stack in the DFT code, 10 runs (366 atoms): 246 to 635 s each on 16 vCPUs (AMD EPYC, Intel Xeon)."]}